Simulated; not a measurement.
{"material": "RhPb on 4H-SiC(0001)", "family": "contacts to silicon carbide", "design": {"semiconductor": "4H-SiC", "face": "(0001)", "contact": "RhPb"}, "name": "RhPb on 4H-SiC(0001)", "semiconductor": "4H-SiC", "semiconductor_face": "(0001)", "contact": "RhPb", "contact_structure": "relaxed from COD 1537877", "contact_space_group": "P6/mmm", "spin": "none, so any magnetic order is left out", "terminating_element": null, "segregated_element": null, "method": "Periodic cells of alternating semiconductor and contact, each with two interfaces and its own orientation of the contact, which takes the strain. The learned potential PET-MAD chose each cell's endings and arrangement. Our DFT code then relaxed all but the semiconductor's middle in r²SCAN (PAW, 480 eV). A barrier joins r²SCAN's Fermi level to the bulk's HSE06 band edges through the electrostatic potential in that middle, with spin–orbit coupling in the valence edge. It is the named face's, and the interface energy is the mean of that face's and the opposite one's. The interface energy is against the bulk semiconductor and the strained contact, whose strain energy is the learned potential's, at the chemical potentials given, and against the pure element for any added atoms. A relaxation has settled once its forces are under 0.12 eV/Å and the next step promises under 0.03 eV, or once they are under 0.35 eV/Å and two steps have gained under 0.03 eV.", "check_against_measurements": {"summary": "This method failed its comparison with measurements on such contacts. Against 8 published barriers of cleanly laid or reacted contacts on bare 6H-SiC, it was 0.39 eV off (root mean square), and 0.18 eV too high on average. Seven more, on oxygen-covered 3C-SiC, were 0.71 eV too low. Over all 15, the difference between two contacts was 0.51 eV off, which is worse than the 0.41 eV of predicting none, and had the right sign in only 12 of 23 pairs that differ by 0.2 eV or more. Most compounds, and interface energies, are unchecked. The calculated gaps are 0.11 to 0.14 eV under the measured ones in Hara's thesis (Kyoto University). So these values are this method's, and aren't known to be a real contact's.", "properties": {}}, "notes": ["with one cell, the barrier is that of the arrangement found, and another search could give a different one", "on this polar face the barrier is rough, as the potential's slope in the semiconductor's middle is followed in a straight line to the face", "every interface is clean and at 0 K; the search lets the outer 3 to 4 Å of each crystal mix, which for a reactive metal can take up most or all of the contact, as that may be only 11 Å thick", "the search is short and can miss the lowest arrangement, and the barriers have no image lowering or band bending", "the k-mesh is shifted to leave out the zone's centre, so states at a band's very edge aren't sampled; a negative barrier means that the Fermi level lies in the band, and its size is rough", "VASP supplied the band edges' small steps from the k-mesh to the true extrema, and the spin–orbit shift", "the search could add or remove outer atoms, so the element that meets the contact needn't be the one that usually ends this face"], "electron_barrier_eV": 0.86, "hole_barrier_eV": 2.27, "hse06_band_gap_eV": 3.14, "interface_energy_J_per_m2": 0.88, "values_are": "means over the cells", "cells_without_a_result": 0, "barrier_standard_error_eV": 0.27, "barrier_standard_error_is": "from the 0.27 eV by which such a contact's cells usually scatter", "chemical_potentials_against_the_elements_eV": {"Si": -0.36, "C": -0.36, "Rh": -0.15, "Pb": -0.15}, "cells": [{"contact_face": "(10-10)", "contact_strains_percent": [3.5, -6.6], "area_angstrom2": 49.2, "formula": "C48Pb18Rh23Si54", "electron_barrier_eV": 0.86, "hole_barrier_eV": 2.27, "interface_energy_J_per_m2": 0.88, "rough_electron_barrier_at_the_opposite_face_eV": 1.2, "k_mesh": [6, 4, 1], "largest_force_eV_per_angstrom": 0.071, "relaxation_settled": true, "thickest_mixed_layer_angstrom": 0.0, "contact_atoms": 41, "contact_atoms_over_3.6_angstrom_from_the_semiconductors": 29, "structure_from_the_learned_potential": {"lattice_angstrom": [[0.0, 5.327, 0.0], [-9.227, 0.0, 0.0], [-3.072, 1.283, 38.918]], "species": ["Rh", "Rh", "Pb", "Pb", "Pb", "Pb", "Rh", "Rh", "Rh", "Rh", "Rh", "Si", "Si", "Si", "Si", "Si", "Si", "C", "C", "C", "C", "C", "C", "Si", "Si", "Si", "Si", "Si", "Si", "C", "C", "C", "C", "C", "C", "Si", "Si", "Si", "Si", "Si", "Si", "C", "C", "C", "C", "C", "C", "Si", "Si", "Si", "Si", "Si", "Si", "C", "C", "C", "C", "C", "C", "Si", "Si", "Si", "Si", "Si", "Si", "C", "C", "C", "C", "C", "C", "Si", "Si", "Si", "Si", "Si", "Si", "C", "C", "C", "C", "C", "C", "Si", "Si", "Si", "Si", "Si", "Si", "C", "C", "C", "C", "C", "C", "Si", "Si", "Si", "Si", "Si", "Si", "C", "C", "C", "C", "C", "C", "Si", "Si", "Si", "Si", "Si", "Si", "Rh", "Rh", "Rh", "Rh", "Pb", "Pb", "Pb", "Pb", "Rh", "Rh", "Pb", "Pb", "Rh", "Rh", "Rh", "Rh", "Pb", "Pb", "Pb", "Pb", "Rh", "Rh", "Pb", "Pb", "Rh", "Rh", "Rh", "Rh", "Pb", "Pb"], "cartesian_positions_angstrom": [[-5.438, 2.809, -14.288], [-0.7, 2.804, -14.282], [-0.621, 5.475, -14.136], [-5.511, 5.479, -14.134], [-3.071, 3.262, -13.105], [-7.682, 2.804, -12.544], [-6.23, 0.011, -11.158], [-9.149, 0.007, -11.156], [-4.827, 2.633, -11.139], [-1.323, 2.626, -11.138], [-3.074, 5.3, -11.137], [-3.076, 1.833, -9.82], [-7.688, 4.25, -9.735], [-4.669, 4.439, -9.756], [-1.482, 4.435, -9.756], [-6.43, 1.832, -9.704], [-8.948, 1.828, -9.705], [-3.076, 1.788, -7.921], [-1.529, 4.441, -7.884], [-4.624, 4.442, -7.884], [-7.69, 4.431, -7.858], [-6.165, 1.767, -7.845], [-9.214, 1.767, -7.845], [-4.613, 0.896, -7.265], [-1.538, 0.895, -7.265], [-3.076, 3.555, -7.264], [-6.156, 3.544, -7.227], [-9.223, 3.544, -7.227], [-7.69, 0.875, -7.208], [-9.229, 3.552, -5.344], [-1.542, 0.889, -5.366], [-6.15, 3.552, -5.344], [-7.689, 0.881, -5.33], [-3.076, 3.553, -5.368], [-4.61, 0.889, -5.367], [-7.689, 4.436, -4.712], [-9.231, 1.773, -4.72], [-4.612, 4.442, -4.724], [-6.148, 1.773, -4.719], [-1.54, 4.441, -4.724], [-3.076, 1.777, -4.728], [-7.69, 4.44, -2.836], [-9.227, 1.776, -2.836], [-4.614, 4.44, -2.836], [-6.152, 1.776, -2.836], [-1.538, 4.44, -2.836], [-3.076, 1.776, -2.836], [-6.152, 5.327, -2.205], [-7.69, 2.664, -2.205], [-3.076, 5.327, -2.205], [-4.614, 2.664, -2.205], [0.0, 0.0, -2.205], [-1.538, 2.664, -2.205], [-6.152, 5.327, -0.312], [-7.69, 2.664, -0.312], [-3.076, 5.327, -0.312], [-4.614, 2.664, -0.312], [0.0, 0.0, -0.312], [-1.538, 2.664, -0.312], [-7.69, 4.44, 0.312], [-9.227, 1.776, 0.312], [-4.614, 4.44, 0.312], [-6.152, 1.776, 0.312], [-1.538, 4.44, 0.312], [-3.076, 1.776, 0.312], [-7.69, 4.44, 2.199], [-9.227, 1.776, 2.199], [-4.614, 4.44, 2.199], [-6.152, 1.776, 2.199], [-1.538, 4.44, 2.199], [-3.076, 1.776, 2.199], [-9.227, 3.552, 2.83], [-1.538, 0.888, 2.83], [-6.152, 3.552, 2.83], [-7.69, 0.888, 2.83], [-3.076, 3.552, 2.83], [-4.614, 0.888, 2.83], [-9.226, 3.554, 4.73], [-1.537, 0.889, 4.731], [-6.151, 3.553, 4.732], [-7.689, 0.89, 4.732], [-3.076, 3.554, 4.73], [-4.613, 0.89, 4.732], [-7.687, 4.441, 5.347], [-9.228, 1.779, 5.345], [-4.615, 4.441, 5.347], [-6.151, 1.776, 5.347], [-1.538, 4.44, 5.344], [-3.074, 1.779, 5.345], [-1.537, 4.44, 7.245], [-3.074, 1.781, 7.246], [-9.228, 1.782, 7.246], [-6.151, 1.775, 7.248], [-7.686, 4.441, 7.25], [-4.617, 4.442, 7.25], [-9.226, 5.332, 7.851], [-3.076, 5.332, 7.852], [-7.686, 2.663, 7.864], [-4.616, 2.662, 7.863], [-1.538, 2.668, 7.874], [-6.152, 5.332, 7.881], [-0.007, 0.009, 9.744], [-3.071, 0.008, 9.746], [-7.685, 2.659, 9.759], [-4.622, 2.658, 9.758], [-1.539, 2.675, 9.814], [-6.152, 5.328, 9.821], [-4.606, 4.434, 10.382], [-7.698, 4.437, 10.383], [-1.538, 4.463, 10.392], [-0.006, 1.781, 10.405], [-3.071, 1.781, 10.408], [-6.152, 1.77, 10.457], [-9.145, 5.325, 12.052], [-3.16, 5.321, 12.053], [-7.759, 2.667, 12.064], [-4.542, 2.66, 12.066], [-6.139, 4.799, 13.06], [-1.529, 3.191, 13.071], [-3.869, 1.384, 14.548], [-8.41, 1.391, 14.548], [-8.448, 4.054, 14.559], [-3.834, 4.045, 14.563], [-6.14, 4.013, 16.21], [-1.526, 4.128, 16.179], [-8.428, 0.086, 17.054], [-3.853, 0.086, 17.053], [-8.469, 2.749, 17.089], [-3.812, 2.749, 17.094], [-6.141, 1.38, 17.974], [-1.527, 1.428, 17.964], [-8.483, 4.042, 19.584], [-3.794, 4.04, 19.588], [-8.454, 1.389, 19.606], [-3.83, 1.385, 19.608], [-6.143, 1.298, 21.232], [-1.529, 1.335, 21.251], [-8.469, 2.611, 22.199], [-3.817, 2.616, 22.197], [-8.459, -0.044, 22.07], [-3.828, -0.039, 22.081], [-6.143, 3.942, 22.848], [-1.529, 4.008, 23.018]]}, "structure_relaxed_in_r2scan": {"lattice_angstrom": [[0.0, 5.327, 0.0], [-9.227, 0.0, 0.0], [-3.067, 1.421, 38.853]], "species": ["Rh", "Rh", "Pb", "Pb", "Pb", "Pb", "Rh", "Rh", "Rh", "Rh", "Rh", "Si", "Si", "Si", "Si", "Si", "Si", "C", "C", "C", "C", "C", "C", "Si", "Si", "Si", "Si", "Si", "Si", "C", "C", "C", "C", "C", "C", "Si", "Si", "Si", "Si", "Si", "Si", "C", "C", "C", "C", "C", "C", "Si", "Si", "Si", "Si", "Si", "Si", "C", "C", "C", "C", "C", "C", "Si", "Si", "Si", "Si", "Si", "Si", "C", "C", "C", "C", "C", "C", "Si", "Si", "Si", "Si", "Si", "Si", "C", "C", "C", "C", "C", "C", "Si", "Si", "Si", "Si", "Si", "Si", "C", "C", "C", "C", "C", "C", "Si", "Si", "Si", "Si", "Si", "Si", "C", "C", "C", "C", "C", "C", "Si", "Si", "Si", "Si", "Si", "Si", "Rh", "Rh", "Rh", "Rh", "Pb", "Pb", "Pb", "Pb", "Rh", "Rh", "Pb", "Pb", "Rh", "Rh", "Rh", "Rh", "Pb", "Pb", "Pb", "Pb", "Rh", "Rh", "Pb", "Pb", "Rh", "Rh", "Rh", "Rh", "Pb", "Pb"], "cartesian_positions_angstrom": [[-5.468, 2.758, -14.22], [-0.68, 2.755, -14.219], [-0.519, 5.418, -14.038], [-5.629, 5.42, -14.032], [-3.074, 3.398, -13.126], [-7.688, 2.856, -12.553], [-6.232, 0.016, -11.157], [-9.146, 0.014, -11.157], [-4.831, 2.658, -11.153], [-1.318, 2.657, -11.152], [-3.075, 5.276, -11.118], [-3.075, 1.831, -9.838], [-7.688, 4.263, -9.747], [-4.661, 4.44, -9.748], [-1.49, 4.439, -9.749], [-6.411, 1.835, -9.722], [-8.967, 1.833, -9.722], [-3.075, 1.799, -7.924], [-1.524, 4.445, -7.877], [-4.627, 4.445, -7.877], [-7.689, 4.427, -7.859], [-6.17, 1.771, -7.848], [-9.208, 1.771, -7.849], [-4.612, 0.901, -7.273], [-1.538, 0.901, -7.273], [-3.075, 3.56, -7.264], [-6.154, 3.546, -7.227], [-9.224, 3.546, -7.227], [-7.689, 0.875, -7.214], [-9.228, 3.552, -5.339], [-1.542, 0.892, -5.365], [-6.151, 3.552, -5.339], [-7.689, 0.881, -5.33], [-3.076, 3.555, -5.362], [-4.61, 0.892, -5.365], [-7.689, 4.437, -4.715], [-9.231, 1.773, -4.724], [-4.611, 4.444, -4.729], [-6.148, 1.774, -4.723], [-1.54, 4.444, -4.729], [-3.076, 1.778, -4.732], [-7.69, 4.44, -2.836], [-9.227, 1.776, -2.836], [-4.614, 4.44, -2.836], [-6.152, 1.776, -2.836], [-1.538, 4.44, -2.836], [-3.076, 1.776, -2.836], [-6.152, 5.327, -2.205], [-7.69, 2.664, -2.205], [-3.076, 5.327, -2.205], [-4.614, 2.664, -2.205], [0.0, 0.0, -2.205], [-1.538, 2.664, -2.205], [-6.152, 5.327, -0.312], [-7.69, 2.664, -0.312], [-3.076, 5.327, -0.312], [-4.614, 2.664, -0.312], [0.0, 0.0, -0.312], [-1.538, 2.664, -0.312], [-7.69, 4.44, 0.312], [-9.227, 1.776, 0.312], [-4.614, 4.44, 0.312], [-6.152, 1.776, 0.312], [-1.538, 4.44, 0.312], [-3.076, 1.776, 0.312], [-7.69, 4.44, 2.199], [-9.227, 1.776, 2.199], [-4.614, 4.44, 2.199], [-6.152, 1.776, 2.199], [-1.538, 4.44, 2.199], [-3.076, 1.776, 2.199], [-9.227, 3.552, 2.83], [-1.538, 0.888, 2.83], [-6.152, 3.552, 2.83], [-7.69, 0.888, 2.83], [-3.076, 3.552, 2.83], [-4.614, 0.888, 2.83], [-9.227, 3.553, 4.727], [-1.538, 0.89, 4.728], [-6.151, 3.552, 4.728], [-7.689, 0.889, 4.728], [-3.076, 3.553, 4.727], [-4.613, 0.889, 4.728], [-7.688, 4.441, 5.35], [-9.227, 1.779, 5.348], [-4.614, 4.441, 5.35], [-6.151, 1.777, 5.349], [-1.538, 4.441, 5.348], [-3.076, 1.779, 5.349], [-1.538, 4.443, 7.242], [-3.076, 1.781, 7.242], [-9.226, 1.78, 7.242], [-6.152, 1.777, 7.242], [-7.689, 4.441, 7.246], [-4.613, 4.44, 7.247], [-9.228, 5.334, 7.861], [-3.074, 5.334, 7.861], [-7.687, 2.662, 7.87], [-4.616, 2.661, 7.87], [-1.537, 2.668, 7.877], [-6.151, 5.332, 7.88], [-0.007, 0.016, 9.736], [-3.068, 0.016, 9.736], [-7.685, 2.659, 9.748], [-4.617, 2.659, 9.748], [-1.537, 2.679, 9.79], [-6.151, 5.326, 9.794], [-4.607, 4.438, 10.374], [-7.695, 4.44, 10.375], [-1.537, 4.458, 10.392], [-0.01, 1.788, 10.406], [-3.065, 1.788, 10.407], [-6.151, 1.761, 10.45], [-9.172, 5.304, 12.003], [-3.13, 5.301, 12.003], [-7.73, 2.672, 12.013], [-4.572, 2.667, 12.014], [-6.144, 4.847, 13.066], [-1.531, 3.129, 13.083], [-3.871, 1.398, 14.582], [-8.416, 1.4, 14.581], [-8.45, 4.066, 14.516], [-3.836, 4.062, 14.518], [-6.142, 4.043, 16.236], [-1.529, 4.113, 16.205], [-8.42, 0.079, 17.047], [-3.866, 0.082, 17.044], [-8.478, 2.752, 17.052], [-3.806, 2.756, 17.059], [-6.143, 1.407, 17.96], [-1.529, 1.424, 17.94], [-8.454, 4.061, 19.537], [-3.829, 4.059, 19.54], [-8.448, 1.435, 19.602], [-3.838, 1.431, 19.603], [-6.143, 1.257, 21.259], [-1.528, 1.33, 21.241], [-8.483, 2.513, 22.317], [-3.803, 2.515, 22.312], [-8.454, -0.147, 21.976], [-3.831, -0.145, 21.978], [-6.143, 3.882, 22.856], [-1.528, 4.007, 22.95]]}}], "notes_on_the_results": {"notes": ["the chemical potentials given are in the middle of the range that the two crystals allow; the search could add or remove atoms at those, as if from a reservoir, and the interface energy includes what that gained; had the two crystals been their only source, with pure elements left over, the same cells would give about 1.4 J/m², or less if those elements reacted in turn"]}, "run_times": ["structure search with the learned potential PET-MAD, 2 runs (72 to 143 atoms): 459 to 931 s each on 16 vCPUs (AMD EPYC).", "r²SCAN relaxation in our DFT code (143 atoms): 218 s on 16 vCPUs (AMD EPYC).", "r²SCAN single point in our DFT code (143 atoms): 1,102 s on 16 vCPUs (Intel Xeon)."]}